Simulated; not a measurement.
{"formula": "Cs3RbCl4", "space_group": "Cmmm", "property": "phonon spectrum", "method": {"name": "harmonic phonons by finite displacements in r²SCAN+rVV10", "program": "The DFT code for the forces and phonopy 4.13 for the interpolation, with our own scripts for the force constants and sums", "known_error": "In our tests of r²SCAN on insulators without moments, the highest optical frequency at Γ, without any longitudinal shift, was typically 1.3% from the measured one (91 crystals) and the entropy at 298 K 1.2% (62), with nine in ten within about 6 and 4%, but one soft polar mode was 30% too low."}, "notes": ["The force constants are from frozen waves at 8 distinct wavevectors, on a superlattice that is at least 19 Å across.", "The LO–TO splitting is from Born charges and ε∞ found by perturbation theory with r²SCAN.", "The optical frequencies at Γ are without the shift of the longitudinal modes.", "The sums over the modes are given whether or not the crystal survives to each temperature, and leave out anharmonicity and thermal expansion.", "An instability between the calculated wavevectors could be missed, as could a weak one to a uniform strain.", "The Debye temperature is that of a Debye spectrum with the same mean frequency, and can lie far from the usual one, which rests on the sound waves.", "The dispersion's lines are in the reciprocal axes of the conventional cell, and run from Γ up to the wave that doubles the primitive cell. A point with * is interpolated, which is least sure for the lowest branches, and can make a real mode imaginary. At ζ = 0 the longitudinal modes have their shift for that direction.", "Wavevectors q are in the reciprocal axes of the conventional cell. After ≡ comes the shortest equivalent one.", "The remaining notes are on the crystal's structure and ground state.", "The gap of a halide in r²SCAN+rVV10 is typically 25 to 35% too narrow, by our tests."], "structure": {"cell": {"a": 9.681, "b": 13.668, "c": 4.825}, "sites": [["Cs", "2a", 0, 0, 0], ["Cs", "4f", 0.25, 0.25, 0.5], ["Rb", "2b", 0.5, 0, 0], ["Cl", "4h", 0.2608, 0, 0.5], ["Cl", "4i", 0, 0.2558, 0]], "relaxed_in": "r²SCAN+rVV10", "starting_structure": "a calculated one from the Alexandria database"}, "values": {"has_imaginary_modes": false, "highest_frequency_cm-1": 167, "optical_frequencies_at_gamma_cm-1": [27, 27, 52, 56, 57, 57, 59, 83, 84, 97, 98, 105, 105, 105, 119, 120, 123, 123, 128, 132, 149], "highest_longitudinal_frequency_at_gamma_cm-1": 167, "frequencies_at_zone_boundary_cm-1": {"q = (1, 0, 0) ≡ (0, 1, 0)": [19, 19, 21, 21, 33, 37, 56, 57, 69, 71, 73, 76, 97, 106, 106, 106, 119, 123, 123, 125, 127, 128, 144, 148], "q = (1, 0, 1/2)": [25, 25, 25, 28, 51, 54, 57, 57, 59, 62, 82, 85, 96, 98, 105, 108, 109, 120, 120, 126, 127, 127, 132, 148], "q = (0, 0, 1/2)": [33, 36, 39, 40, 47, 48, 57, 60, 64, 65, 73, 78, 98, 105, 106, 108, 109, 119, 126, 126, 127, 128, 128, 143], "q = (1/2, 1/2, 0)": [35, 37, 40, 40, 42, 47, 47, 52, 53, 59, 60, 71, 99, 100, 104, 104, 121, 121, 123, 124, 126, 127, 156, 158], "q = (1/2, 1/2, 1/2)": [39, 42, 45, 47, 49, 52, 54, 58, 60, 62, 67, 75, 99, 102, 104, 107, 119, 120, 123, 124, 124, 124, 138, 138]}, "dispersion_cm-1": {"(ζ, 0, 0)": {"ζ = 0": [0, 0, 0, 27, 27, 52, 56, 57, 57, 59, 83, 84, 97, 98, 105, 105, 114, 119, 120, 123, 128, 132, 149, 166], "ζ = 1/4*": [9, 20, 24, 32, 38, 52, 52, 53, 56, 57, 78, 78, 97, 98, 104, 105, 116, 120, 121, 122, 128, 134, 150, 164], "ζ = 1/2*": [17, 35, 41, 42, 44, 46, 48, 49, 50, 59, 70, 71, 99, 99, 104, 106, 120, 121, 121, 121, 127, 134, 151, 158], "ζ = 3/4*": [26, 27, 27, 31, 32, 44, 51, 54, 64, 68, 70, 73, 98, 102, 105, 106, 119, 122, 123, 124, 127, 130, 149, 150], "ζ = 1": [19, 19, 21, 21, 33, 37, 56, 57, 69, 71, 73, 76, 97, 106, 106, 106, 119, 123, 123, 125, 127, 128, 144, 148]}, "(0, ζ, 0)": {"ζ = 0": [0, 0, 0, 27, 27, 52, 56, 57, 57, 59, 83, 84, 97, 98, 105, 105, 117, 119, 120, 123, 123, 132, 149, 167], "ζ = 1/4*": [7, 7, 22, 26, 26, 52, 55, 56, 57, 62, 81, 82, 98, 98, 105, 105, 118, 119, 121, 123, 124, 132, 149, 165], "ζ = 1/2*": [13, 13, 25, 25, 41, 48, 49, 56, 57, 69, 77, 78, 98, 101, 105, 106, 119, 120, 123, 124, 124, 131, 148, 160], "ζ = 3/4*": [16, 17, 23, 23, 39, 40, 56, 57, 59, 73, 76, 76, 97, 104, 106, 106, 119, 122, 123, 123, 126, 128, 145, 153], "ζ = 1": [19, 19, 21, 21, 33, 37, 56, 57, 69, 71, 73, 76, 97, 106, 106, 106, 119, 123, 123, 125, 127, 128, 144, 148]}, "(0, 0, ζ)": {"ζ = 0": [0, 0, 0, 27, 27, 52, 56, 57, 57, 59, 83, 84, 97, 98, 105, 105, 114, 119, 120, 123, 128, 132, 149, 165], "ζ = 1/8*": [9, 20, 24, 32, 37, 51, 56, 56, 57, 57, 80, 80, 97, 99, 104, 105, 116, 120, 121, 123, 128, 129, 146, 163], "ζ = 1/4*": [17, 37, 43, 44, 48, 52, 52, 52, 55, 62, 72, 74, 99, 101, 105, 106, 120, 121, 122, 122, 123, 128, 139, 157], "ζ = 3/8*": [26, 43, 43, 44, 46, 49, 53, 57, 65, 67, 67, 74, 99, 102, 106, 107, 114, 120, 124, 124, 125, 128, 133, 149], "ζ = 1/2": [33, 36, 39, 40, 47, 48, 57, 60, 64, 65, 73, 78, 98, 105, 106, 108, 109, 119, 126, 126, 127, 128, 128, 143]}}, "density_of_states": {"bin_width_cm-1": 10, "percent_of_modes": [0, 1, 4, 8, 10, 12, 6, 7, 0, 5, 12, 4, 20, 3, 3, 2, 0]}, "mean_frequency_cm-1": 85, "mean_frequency_by_element_cm-1": {"Cs": 57, "Rb": 68, "Cl": 111}, "debye_temperature_of_the_mean_frequency_K": 163, "widest_gap_cm-1": 11, "branch_groups": [{"branches": 12, "range_cm-1": [0, 85], "kinetic_energy_percent": {"Cs": 67, "Rb": 21, "Cl": 12}}, {"branches": 12, "range_cm-1": [96, 167], "kinetic_energy_percent": {"Cl": 88}}], "zero_point_energy_meV_per_atom": 15.8, "vibrational_free_energy_meV_per_atom": {"50 K": 14, "100 K": 4, "200 K": -31, "298 K": -78, "600 K": -265, "1000 K": -575}, "vibrational_entropy_J_per_K_mol_atoms": {"50 K": 11.6, "100 K": 24.7, "200 K": 40.7, "298 K": 50.4, "600 K": 67.7, "1000 K": 80.4}, "isochoric_heat_capacity_J_per_K_mol_atoms": {"50 K": 15.5, "100 K": 21.7, "200 K": 24.0, "298 K": 24.5, "600 K": 24.8, "1000 K": 24.9}, "isochoric_specific_heat_at_298_K_J_per_g_K": 0.313, "mean_on_site_force_constant_N_per_m": {"Cs": 31, "Rb": 26, "Cl": 27}, "rms_displacement_along_one_axis_at_298_K_Å": {"Cs": 0.18, "Rb": 0.179, "Cl": 0.187}, "rms_displacement_along_one_axis_at_0_K_Å": {"Cs": 0.053, "Rb": 0.058, "Cl": 0.071}, "rms_displacement_by_axis_at_298_K_Å": {"Cs": {"a": 0.179, "b": 0.181, "c": 0.18}, "Rb": {"a": 0.178, "b": 0.18, "c": 0.178}, "Cl": {"a": 0.185, "b": 0.188, "c": 0.186}}}, "ground_state": {"method": "r²SCAN+rVV10", "program": "dft", "energy_above_hull_meV_per_atom": 36, "magnetic_order": "none"}, "notes_on_the_results": {"notes": ["The zone's boundary is listed only where a wave doubles the cell. The softest mode there has 80% of its kinetic energy on Cs and 20% on Cl, and moves the atoms mostly along a."]}, "run_times": {"this_property": ["r²SCAN+rVV10 single point, 13 runs (8 atoms, 64 k-points): 17 to 31 s each on 4 vCPUs (Intel Xeon), summing to 5.6 min.", "r²SCAN+rVV10 single point, 42 runs: from 8 s (16 atoms, 32 k-points) to 50 s (32 atoms, 16 k-points) on 16 vCPUs, summing to 15 min.", "r²SCAN DFPT permittivity and Born charges with their ground state (8 atoms, 32 k-points, further k-points of its own for the field's response): 24 s on 16 vCPUs (Intel Xeon).", "phonopy, phonon spectrum and thermal properties from given force constants (8 atoms): 2 s on 4 vCPUs (AMD EPYC).", "phonopy, phonon density of states from given force constants (8 atoms): 1 s on 4 vCPUs (AMD EPYC).", "phonopy, phonon dispersion from given force constants (8 atoms): 1 s on 4 vCPUs (AMD EPYC).", "Together these used 4.5 vCPU-hours."]}}